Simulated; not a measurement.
{"formula": "HgCl", "space_group": "I4/mmm", "property": "the optical frequencies, with the atoms that move in each", "method": {"name": "lattice dynamics at Γ, starting from the crystal as relaxed in r²SCAN0", "program": "our DFT code", "run_in": "r²SCAN0", "as_run": ["Our DFT code calculated the vibrations at Γ by perturbation theory in r²SCAN0, for the relaxed crystal."], "in_general": "The harmonic frequencies at the zone centre of the primitive cell are calculated in the ground state's own method and magnetic order, for a metal or an insulator. They leave out the longitudinal shift, anharmonicity and the rest of the zone, so they can't show that a crystal is stable. Against 15 or more crystals' measurements, r²SCAN's and HSE06's highest frequency was typically 2 or 3% off, more if soft. Our DFT code gives the force constants, or VASP the forces on displaced atoms, from which our own scripts take them. The scripts impose the crystal's symmetry and the acoustic sum rule, and find the modes."}, "notes": ["Our DFT code calculated the vibrations at Γ by perturbation theory in r²SCAN0, for the relaxed crystal."], "values": {"lowest_optical_vibration_at_Γ_in_cm⁻¹": 40, "highest_vibration_at_Γ_without_the_longitudinal_shift_in_cm⁻¹": 282}, "structure": {"cell": {"a": 4.544, "c": 11.009}, "sites": [["Hg", "4e", 0, 0, 0.1159], ["Cl", "4e", 0, 0, 0.3355]], "relaxed_in": "r²SCAN0", "starting_structure": "a measured one from the Crystallography Open Database"}, "notes_on_the_results": {"notes": ["Optical vibrations at Γ in cm⁻¹, each with the element that has the largest share of its kinetic energy: 40 (×2, 97% Hg), 62 (×2, 85% Cl), 132 (×2, 97% Cl), 165 (73% Hg), 245 (85% Cl), 282 (73% Cl). In a polar crystal these are the transverse frequencies.", "Each element's frequency in cm⁻¹, if one of its atoms moved in every primitive cell, all in step, with the other atoms held, as a root mean square over sites and directions: Hg 97 and Cl 162. The root mean square of all the frequencies at Γ, with the three acoustic ones as zero, is 133 cm⁻¹."]}, "run_times": {"this_calculation": ["Our DFT code, r²SCAN0 DFPT Γ-point phonons with their ground state (4 atoms, 75 k-points): 79 s on 16 vCPUs (Intel Xeon)."]}}